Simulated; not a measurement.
{"fragment": "IrO2", "formula": "IrO2", "face": "Ir(211)", "about": "Part of a network of reactions for the thermal atomic layer deposition of Ir on itself. The slab was cut from the crystal at rev-vdW-DF2's lattice (a = 3.859 Å), and is 8.5 Å thick, with its lowest 50% of atoms held. It has (111) terraces three atoms wide, between (100) steps. In rev-vdW-DF2's tests of this slab with Cl, CO and an adatom, a finer k-mesh than the energies' moved an energy of adsorption by up to 0.008 eV (0.4%), a wider cell (where the site was the same) by 0.009 eV (0.5%), and more held layers by 0.02 eV (1.2%), where the percentages are of those energies' mean size.", "method": "Plane-wave PAW DFT. rev-vdW-DF2 made the structures and vibrations, from starts that learned potentials proposed, and r²SCAN+rVV10, optB88-vdW and RPBE are single points on those structures. optB88-vdW is close kin to rev-vdW-DF2, so their agreement shows little, and RPBE has no dispersion, so it binds large fragments too weakly. A star marks what is adsorbed. Each fragment is alone in its cell on a clean face, where a film that grows is crowded and rough. Energies are electronic, with no zero-point energy unless they say so. The slab is Ir72, with its lowest 36 atoms held, in a cell of 1.09 nm² by 25 Å, with a dipole correction. Its k-mesh is 2×2 shifted for structures and 3×3 shifted for energies, which are extrapolated from a Gaussian smearing of 0.2 eV. Each energy had a search for lower electronic states. rev-vdW-DF2's also tested for a magnet, and the other methods have spin only where it found one. Free molecules and solids were relaxed in rev-vdW-DF2 too, in cells and meshes of their own, and each method has one cutoff for them and the slab. Atoms count as bonded within 1.22 times the sum of their covalent radii plus 0.1 Å, and hollows of different stacking aren't told apart. Wavenumbers are with the slab held still, so by the reduced mass the stretch of a bond to one of its atoms is too low, by up to about half where that atom is much the lighter.", "search": "The learned potential PET-MAD relaxed 112 starts, which were made by docking it at random sites. It then tried 64 changes to the lowest. Another learned potential relaxed 144 more starts. DFT relaxed 5 of the proposed structures.", "known_errors": ["Against 9 binding energies of H, O and small molecules on Ru, Rh and Ir, derived from measurements, the mean absolute error was 0.33 eV (29% of the mean size) in rev-vdW-DF2, 0.49 (43%) in r²SCAN+rVV10, 0.33 (29%) in optB88-vdW and 0.29 (25%) in RPBE. In rev-vdW-DF2, all of them were too strong. RPBE's error is mostly that of NH₃ and two alkanes, which it binds too weakly or not at all. In rev-vdW-DF2, 7 differences between them of over 0.2 eV (0.61 on average) were 25% off, and 100% had the right sign. So rev-vdW-DF2 missed our pass mark (0.2 eV and 25%, with differences under 50% off and 85% right in sign). Trends between faces are barely tested. No measured case had a halogen, a precursor or a large ligand, or was on Mo or a compound.", "In all 26 whole reactions that were checked against tabulated enthalpies (of metal halides, carbonyls and RuO₄), all four methods put the way from the gaseous precursor to the film too far uphill, by a mean 1.6 to 1.9 eV a molecule (47% to 57% of the mean size). Their spread doesn't show this error, and how it's shared among the steps is unknown.", "A random 75 early fragments were searched again, about three times as hard and from another seed. In rev-vdW-DF2 that found a state over 0.1 eV lower (3% of a mean formation energy) in 6 of them, by at most 0.8 eV. The larger ones among them had had about 50 to 65 starts on PET-MAD, where later ones have 112."], "first_starts_that_became_something_else_on_PET-MAD": {"IrO* + O*": 2}, "adsorption_energy_eV": {"reaction": "IrO2(g) → IrO2*", "unpaired_electrons_in_the_gas": 1, "rev-vdW-DF2": -5.39, "r²SCAN+rVV10": -6.03, "optB88-vdW": -5.22, "RPBE": -3.99, "range": "2.04 eV, 40% of their mean size (0.81 eV without RPBE)", "signs": "agree"}, "formation_energy_eV": {"reaction": "Ir(solid) + 2 H2O(g) → IrO2* + 2 H2(g)", "rev-vdW-DF2": 0.9, "r²SCAN+rVV10": 0.83, "optB88-vdW": 0.79, "RPBE": 1.55, "range": "0.76 eV, 75% of their mean size (0.11 eV without RPBE)", "signs": "agree"}, "desorption": {"about": "Whole, by detailed balance with an ideal gas, assuming that every collision sticks with no barrier, on 15 sites a nm². It may react sooner. The adsorbate's atoms vibrate harmonically on a rigid slab, with imaginary modes and those under 50 cm⁻¹ raised to that, which understates the entropy of what is loosely bound.", "°C": [200, 300, 400], "rev-vdW-DF2_zero_point_change_on_adsorbing_eV": 0.05, "free_energy_of_adsorption_at_10_Pa_eV": {"rev-vdW-DF2": [-3.93, -3.64, -3.35], "r²SCAN+rVV10": [-4.58, -4.29, -4.0], "optB88-vdW": [-3.77, -3.48, -3.19], "RPBE": [-2.53, -2.24, -1.95]}, "log10_rate_constant_per_s": {"rev-vdW-DF2": [-38.2, -28.3, -21.4], "r²SCAN+rVV10": [-45.0, -34.0, -26.3], "optB88-vdW": [-36.4, -26.9, -20.2], "RPBE": [-23.3, -16.0, -11.0], "range": [21.7, 18.0, 15.3], "range_without_RPBE": [8.6, 7.1, 6.1]}}, "in_rev-vdW-DF2": {"bonded": "Ir to 5 Ir; O to 1 Ir; O to 2 Ir", "bonds_to_the_slab_Å": {"Ir1–Ir(s)": [2.61, 2.61, 2.67, 2.67, 2.94], "O2–Ir(s)": [2.04], "O3–Ir(s)": [2.05, 2.05]}, "own_bonds_Å": {"Ir1–O2": 1.83, "Ir1–O3": 1.99}, "bader_charge_e": -0.88, "bader_charges_e": {"Ir1": 0.67, "O2": -0.76, "O3": -0.79}, "work_function_eV": {"clean": 5.53, "with_it": 5.6}, "d_band_centre_of_the_bonded_atoms_when_clean_eV": -2.1, "largest_move_of_a_slab_atom_Å": 0.14, "wavenumbers_cm-1": "98 103 135 188 335 366 378 575 660", "poses_and_their_eV_above_it_on_the_structures_mesh": [["Ir to 5 Ir; O to 1 Ir; O to 2 Ir", 0.0], ["Ir to 5 Ir; O to 1 Ir (×2)", 0.35], ["Ir to 5 Ir; O to 2 Ir", 0.35], ["Ir to 5 Ir; O to 1 Ir (×2)", 0.43]], "structure_Å": "Ir1 0.00 0.00 0.87; O2 1.13 1.38 1.28; O3 -1.18 -1.44 1.57; Ir(s) -0.94 1.08 -1.39; Ir(s) 1.25 -0.70 -1.39; Ir(s) 1.60 1.96 -0.62; Ir(s) -2.39 -0.69 0.10; Ir(s) -0.20 -2.48 0.10"}, "run_times": ["a search for a fragment's poses with the learned potential PET-MAD (75 atoms): 360 s on 16 vCPUs (AMD EPYC).", "relaxations with a learned potential, and not DFT (75 atoms): 22 s on one shared H100.", "rev-vdW-DF2 relaxation of a slab, 6 runs (72 to 75 atoms): 37 to 223 s each on 16 vCPUs (AMD EPYC).", "rev-vdW-DF2 single point on a slab, with a search for lower electronic states, 3 runs (72 to 75 atoms): 23 to 336 s each on 16 vCPUs (AMD EPYC).", "r²SCAN+rVV10 single point on a slab, with a search for lower electronic states, 2 runs (72 to 75 atoms): 120 to 201 s each on 16 vCPUs (AMD EPYC).", "optB88-vdW single point on a slab, with a search for lower electronic states, 2 runs (72 to 75 atoms): 48 to 126 s each on 16 vCPUs (AMD EPYC, Intel Xeon).", "RPBE single point on a slab, with a search for lower electronic states, 2 runs (72 to 75 atoms): 37 to 62 s each on 16 vCPUs (AMD EPYC, Intel Xeon).", "rev-vdW-DF2 force constants of an adsorbate by finite differences in the DFT code (75 atoms): 361 s on 16 vCPUs (AMD EPYC)."]}